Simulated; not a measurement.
{"formula": "Mo5CrSi2", "space_group": "P-4m2", "property": "relaxed structure and formation energy", "method": {"name": "r²SCAN", "program": "dft", "known_error": "On magnetic metals in our tests, it missed measured formation enthalpies by 0.08 eV per atom and volumes by 2% on average. Its competing phases and elements may have used any of our builds. Put on one zero, their energies agreed within 0.13 meV per atom in nine of ten, but about one magnetic run in fifty ended in another state."}, "notes": ["A learned potential took the relaxation's first steps, and DFT finished it. No distortion of lower symmetry was looked for, except any that an order of spins or orbitals brings, so the crystal may be unstable against one.", "The hull is built from a list of measured and predicted phases of these elements, in the same method. Most of those were relaxed by a learned potential and then loosely by DFT, which in a few left the potential's cell as it was.", "In our tests the cohesive energies of 22 transition metals missed by 0.4 eV per atom on average, and a compound carries its elements' errors in proportion.", "The states at the Fermi level are averaged over about 0.1 eV.", "A label such as Mo1 counts that element's sites, in the structure's order.", "The formation energy is relative to bcc Mo, antiferromagnetic bcc Cr and diamond Si.", "Our list of phases has no other structure of this formula, so none was compared.", "r²SCAN puts the magnetic metals Cr, Fe and Co too low in energy beside many of their compounds, so one that has been made can seem unstable, most of all where that element is among its competing phases. In our tests, the formation energies of CoSb, Co₂P, Zr₂Co, HfCo₂, FeGe, FeSi and Cr₃Si lay about 0.1 to 0.2 eV per atom above measured ones, but those of Pt's alloys with Cr or Fe (CrPt₃, FePt, FePt₃ and Fe₃Pt) lay about as far below.", "r²SCAN can give a metal moments that are too large, or that the real one lacks, and can choose the wrong order."], "structure": {"cell": {"a": 4.866, "c": 4.782}, "sites": [["Mo", "1a", 0, 0, 0], ["Mo", "4k", 0.2485, 0.5, 0.2494], ["Cr", "1d", 0, 0, 0.5], ["Si", "2g", 0, 0.5, 0.7435]], "relaxed_in": "r²SCAN", "before_relaxation": {"source": "a calculated one from the Open Quantum Materials Database", "space_group": "P-4m2", "cell": {"a": 4.892, "c": 4.797}, "sites": [["Mo", "1a", 0, 0, 0], ["Mo", "4k", 0.2486, 0.5, 0.2498], ["Cr", "1d", 0, 0, 0.5], ["Si", "2g", 0, 0.5, 0.7443]]}}, "values": {"formation_energy_eV_per_atom": -0.269, "energy_above_hull_meV_per_atom": 41, "cohesive_energy_eV_per_atom": 5.39, "band_gap_eV": 0.0, "states_at_fermi_level_per_eV_per_atom": 0.48, "unenhanced_sommerfeld_coefficient_mJ_per_K2_per_mol_of_atoms": 1.12, "density_g_per_cm3": 8.62, "volume_Å3_per_atom": 14.15, "magnetic_order": "ferromagnetic", "kind_of_order_is_decided_in_this_method": true, "net_moment_μB_per_formula_unit": 0.7, "dimensions_of_bonding": 3, "is_polar": false, "nearest_neighbours_Å": {"Mo–Cr": 2.39, "Mo–Mo": 2.42, "Mo–Si": 2.65}, "neighbours": {"Mo1": "2 Cr at 2.39 Å (180° apart), 4 Si at 2.72 Å and 8 Mo at 2.97 Å", "Mo2": "8 Mo (2 at 2.42 to 2.45 and 6 at 2.95 to 2.97 Å), 4 Si (1 at 2.65, 1 at 2.70 and 2 at 2.72 Å) and 2 Cr at 2.97 Å", "Cr": "10 Mo (2 at 2.39 and 8 at 2.97 Å, the nearest two 180° apart) and 4 Si at 2.70 Å", "Si": "10 Mo (2 at 2.65, 2 at 2.70 and 6 at 2.72 Å) and 2 Cr at 2.70 Å [icosahedron]"}, "lowest_mixture_of_other_formulas": [{"formula": "Mo3Si", "space_group": "Pm-3n", "share_of_atoms": 0.7, "formation_energy_eV_per_atom": -0.329, "structure_is_from": "the Materials Project"}, {"formula": "Mo4CrSi3", "space_group": "I4/mcm", "share_of_atoms": 0.2, "formation_energy_eV_per_atom": -0.395, "structure_is_by_analogy": true}, {"formula": "Cr", "share_of_atoms": 0.1}], "energy_above_that_mixture_meV_per_atom": 41}, "run_times": {"relaxation_and_ground_state": ["The learned potential PET-OMat, first guess at the structure, which DFT may not use (8 atoms): 16 s on 4 vCPUs (AMD EPYC).", "r²SCAN single point, 9 runs: from 11 s (8 atoms, 5×5×5 k-mesh, spin-polarised) to 39 s (8 atoms, 768 k-points, spin-polarised) on 4 vCPUs (AMD EPYC), summing to 3.9 min.", "r²SCAN single point, 5 runs (spin-polarised): from 13 s (16 atoms, 192 k-points, light settings) to 41 s (16 atoms, 384 k-points) on 16 vCPUs (AMD EPYC), summing to 2.0 min.", "r²SCAN relaxation, 3 runs (spin-polarised): from 12 s (8 atoms, 320 k-points, 5 steps) to 30 s (16 atoms, 180 k-points, 4 steps) on 16 vCPUs (AMD EPYC), summing to 58 s.", "r²SCAN single point, 5 runs (spin-polarised, light settings): from 47 s (16 atoms, 196 k-points) to 92 s (16 atoms, 192 k-points) on 4 vCPUs (AMD EPYC), summing to 5.2 min.", "r²SCAN single point (16 atoms, 192 k-points, spin-polarised, light settings): 41 s on 16 vCPUs (AMD EPYC).", "r²SCAN single point with band energies (8 atoms, 768 k-points, bands at 193 k-points, spin-polarised): 18 s on 16 vCPUs (AMD EPYC).", "Together these used 1.7 vCPU-hours."]}}